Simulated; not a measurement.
{"formula": "Ag2MgGeO4", "space_group": "I-4", "property": "point defect", "of": {"defect": "F on O's site"}, "method": {"name": "r²SCAN supercell at one k-point, searched from several starting structures in PBEsol, corrected for its size, and set against HSE06's band edges", "program": "VASP 6.6.1, with our DFT code for the band edges and the permittivity, and pydefect 0.10.1 for the correction", "known_error": "Twenty donors' levels were 0.15 eV from measured ones on average, but the seven deeper than 0.1 eV were 0.4 off and the worst 1.4; formation energies were 0.5 eV off for Schottky and Frenkel pairs, nearly all in halides, and a like calculation of neutral oxygen vacancies was 0.8 eV off."}, "notes": ["Charges from +1 to −1 were calculated, in a supercell of 64 atoms whose images lie 10.1 Å apart. There, at one mean-value k-point, away from Γ, VASP relaxed eleven defect structures with PBEsol, and then, with r²SCAN, the best at each charge that the defect held. A relaxation stops, often at its first step in the second functional, once it is predicted to gain under 4 meV more in the first or 8 meV in the second, and that gain is counted. One that runs out of steps may have up to 50 meV left. The size correction (after Kumagai and Oba) uses a static permittivity of 8.4 to 12.4 by axis.", "Only the nearest neighbours are listed, so longer bonds may be left out.", "The remaining notes are on the crystal's structure and ground state.", "r²SCAN puts Cu's and Ag's filled d levels too high, so such a compound's gap is typically 0.8 to 1.5 eV too narrow, and can close."], "caution": "Some of these results are doubtful; see the notes after them.", "structure": {"cell": {"a": 5.054, "c": 8.599}, "sites": [["Ag", "2a", 0, 0, 0], ["Ag", "2c", 0, 0.5, 0.25], ["Mg", "2b", 0, 0, 0.5], ["Ge", "2d", 0, 0.5, 0.75], ["O", "8g", 0.1624, 0.2665, 0.6324]], "relaxed_in": "r²SCAN", "starting_structure": "a calculated one from the Alexandria database"}, "values": {"host_band_gap_eV": 1.98, "stable_charges": [1, 0], "transition_levels": [{"charges": "+1/0", "above_valence_band_eV": 1.93, "below_conduction_band_eV": 0.05, "kind": "shallow donor"}], "formation_energy_with_fermi_level_at_valence_band_top_eV": {"+1": 0.0, "0": 1.93}, "formation_energy_with_fermi_level_in_mid_gap_eV": 0.99, "growth_for_these_energies": {"chemical_potentials_from_elements_at_0_K_eV": {"F": -2.81, "O": -0.34}, "in_equilibrium_with": ["the phases into which the crystal would decompose, in its place", "solid Ag₄GeO₄ (structure by analogy)", "solid Mg₂GeO₄ from the Materials Project", "solid MgF₂ from the Materials Project", "solid Ag₅GeO₄ from the Materials Project", "solid MgGeO₃ from the Materials Project"]}}, "ground_state": {"method": "r²SCAN", "program": "our DFT code", "energy_above_hull_meV_per_atom": 42, "magnetic_order": "none"}, "notes_on_the_results": {"notes": ["Aligned by the mean electrostatic potential, HSE06's valence-band top lies 0.87 eV below r²SCAN's, and its conduction-band bottom 0.34 eV above r²SCAN's, whose gap is 0.78 eV with the supercell's settings. Unless it is said below, a deep level stays put while those edges move, so its depth changes by that edge's shift.", "The level (+1/0) is shallow: no deeper state of its electron was found by a search that began in PBEsol, and a hydrogen-like model with a calculated band mass of 0.31 free-electron masses binds it by roughly 0.047 eV.", "At a charge of +1, it has 1 Ge at 1.86 Å and 1 Mg at 1.96 Å, where O had 1 Ge at 1.76 Å, 1 Mg at 1.95 Å and 1 Ag at 2.37 Å (of which 1 Ag is now 2.82 Å away).", "By these energies the crystal can't form from O₂ at 1000 K and 1 bar (−1.10 eV for O), so, of the growths that its competing phases allow, the one that needs the least of that gas is taken, whether or not it is the best. These energies put the crystal 42 meV per atom above its competing phases of other formulas, so it is taken as level with them, which narrows the chemical potentials' range or fixes them.", "At a charge of −1 the extra electrons spread widely from each of the search's usual starting structures that settled in PBEsol, whose conduction band lies too low. So four distorted starting structures were relaxed again at a k-point where that band lies 0.97 eV higher. The lowest structure that kept those electrons localised was relaxed in r²SCAN at the usual k-point, and kept them there too.", "With the Fermi level at the valence-band top, the formation energy is 4.84 eV at a charge of −1. By these runs that charge is never stable, and in a larger cell the defect may not keep it."]}, "run_times": {"this_property": ["Our DFT code, r²SCAN single point (8 atoms, 75 k-points): 3 s on 4 vCPUs (AMD EPYC 9R05).", "Our DFT code, HSE06 single point with band energies (8 atoms, 128 k-points, bands at 1 k-point): 35 s on 16 vCPUs (Intel Xeon).", "Our DFT code, r²SCAN single point with band energies (8 atoms, 6×6×6 k-mesh, bands at 4 k-points): 6 s on 4 vCPUs (Intel Xeon 6975P-C).", "Our DFT code, r²SCAN DFPT Γ-point phonons, permittivity and Born charges with their ground state (8 atoms, 6×6×6 k-mesh, further k-points of its own for the field's response): 1.9 min on 4 vCPUs (AMD EPYC 9R45).", "pydefect, finite-size charge corrections, 11 runs: 2 to 3 s each on 4 vCPUs (AMD EPYC), summing to 23 s.", "Its runs, timed or not, include those on the perfect crystal, and any on an element, but not those behind its hull of competing phases."]}}